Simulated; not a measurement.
{"defect": "a vacancy of As", "passivant": "F", "place": "7.9 Å into the In₀.₅Ga₀.₅As from interface 1, the upper cation-terminated (001) face of In₀.₅Ga₀.₅As under Al₂O₃", "stack": "Al₂O₃ on cation-terminated In₀.₅Ga₀.₅As(001)", "series": ["the passivants of one As vacancy (at As57, a vacancy of As) in a stack of Al₂O₃ on cation-terminated In₀.₅Ga₀.₅As(001), by the passivant", "F at the As vacancy of In₀.₅Ga₀.₅As in a stack of Al₂O₃ on cation-terminated In₀.₅Ga₀.₅As(001), by its depth at interface 1, the upper cation-terminated (001) face of In₀.₅Ga₀.₅As under Al₂O₃"], "model": "The clean cell has 262 atoms and is 11.8 × 11.7 Å in the plane. It repeats 19 Å of In₀.₅Ga₀.₅As and 13 Å of amorphous Al₂O₃, with no vacuum. The cell is a periodic stack of 19 Å of In₀.₅Ga₀.₅As(001), at its own r²SCAN lattice in the plane, and 13 Å of amorphous Al₂O₃, of about 3.2 g/cm³. The alloy is ordered, with In and Ga in alternate planes that are normal to the interface. The channel's two faces have 19 In–O, 14 Ga–O and 2 Ga–H bonds. The film has just enough oxygen to close every shell. The learned potentials NEP89 and PET-MAD melted the film and cooled it over about 140 ps, with restraints that kept the faces' chosen bonds, the layers and a small dipole, and kept it from crystallising. It was chosen from several such quenches for a clean gap and a weak field in the channel, in r²SCAN. r²SCAN made and undid 12 defects in it, to let it settle, and relaxed its atoms and its period. A real interface has many local structures, and this is only one model. The disorder of so small a cell leaves a built-in field of about 0.5 V/nm in the film, in HSE06, which shifts its levels with depth.", "method": "Plane-wave PAW DFT in our DFT code, with waves that fade out about a cutoff of 510 eV and end at 561, the one k-point (¼, ¼, ¼) and 0.01 eV of Gaussian smearing. The meta-GGA r²SCAN and the screened hybrid HSE06 each relaxed all the atoms, at a fixed lattice. The learned potential PET-MAD, which knows no charge, relaxed 70 starts of the bare defect and 44 with the passivant, and proposed their forms. Rough neutral single points, and then the relaxed states' orbitals, suggested which charges could be stable with the Fermi level between about -0.3 and 1.1 eV on HSE06's scale below. No charge past ±4 was tried, nor past ±2 in a cell that differs from the clean one only by an O atom or an added H. r²SCAN relaxed the likeliest forms, and any that were built by rule, with the charge +3, +2, +1, 0, −1, −2, −3 or −4 when bare and +2, +1 or 0 with the passivant. In each charge that the bare defect or the passivated one held, it also relaxed any new form among the lowest two that another learned potential found from those forms and 32 or more distortions. For the bare and the passivated defect that search had two rounds, whose starts and forms are counted together, repeats included. The second had more and other distortions, and handed up to twice as many forms to r²SCAN. HSE06 relaxed the lowest of them, and further starts. Each charge's lowest state was then solved again with a free spin and a search for lower electronic states. A charge counts only if it stays at the defect, and its periodic images are removed by this study's own solution of Komsa and Pasquarello's model for layered dielectrics. The single points are only of the charges that HSE06 holds. So small a cell can't show a shallow level. A layer's band edges are calculated apart, in the same functional on a k-mesh, and lined up by the potential at its inner atoms. They are the bulk material's, and lack a thin layer's confinement, though a monolayer's are those of the lone sheet. A crystal's have r²SCAN's shift from spin–orbit coupling, which nothing else has, and a glass's lie in the tails of its bands. No energy has vibrations or temperature.", "known_errors": "Against 10 measured activation energies of H₂'s reaction with dangling bonds and of the H's loss, with zero-point terms, HSE06 was 0.35 eV off on average (16% of their size). That missed our marks, but beat predicting no change between like cases. The others' mean misses were: HISS 0.36 eV (17%), r²SCAN 0.39 eV (18%). At the Si and Ge of a channel, its barriers counted from H₂ in the gas were on average 0.33 eV too low (21%), and its energies to free an H atom 0.48 eV too high (18%). Some of the measured barriers count from H₂ dissolved in the oxide, which could move that first error by 0.1 eV (6%) either way. Those are all in Si, SiGe, SiC or SiO₂, and no other material's, passivant's or step's energy was checked. r²SCAN's anharmonic X–H stretches were on average 2.6% from 12 measured ones, some of them on free surfaces. That failed our check, as it did no better between like cases than predicting no change. Against 10 measured levels of dangling bonds at Si and SiC under SiO₂, HSE06 was 0.58 eV off on average (28% of the gap). That failed our check, as it did no better between like cases than predicting no change. On Si its +1/0 levels were on average 0.31 eV too low (28%), and its 0/−1 levels 0.13 eV too high (12%). On SiC those of a C adatom over a second-layer C, which may not be the measured centre, were 2.01 eV too high (62%). Against 46 measured levels of main-group defects in bulk crystals, placed in the middle of such stacks' channels, HSE06 gave a value for 43, and was 0.13 eV off on average (7% of the gap). That missed our marks, but beat predicting no change between like cases. Against 24 measured levels of transition metals placed likewise, HSE06 was 0.18 eV off on average (13% of the gap). That passed our check. Against 9 measured levels in insulators, which are less surely assigned, HSE06 gave a value for 7, and was 0.54 eV off on average (8% of the insulator's calculated gap), mostly too low. That missed our marks, but beat predicting no change between like cases. Against 36 measured valence offsets at insulators, HSE06 was 0.73 eV off on average (36% of their size), mostly too low. That missed our marks, but beat predicting no change between like cases. HSE06's isotropic hyperfine couplings were a median of 22% from 9 measured ones. That missed our marks, but beat predicting no change between like cases. This stack's HSE06 barrier for holes from In₀.₅Ga₀.₅As into amorphous Al₂O₃, as a mean over its interfaces, is 0.50 eV (19%) under one laboratory's measurement. This stack's HSE06 barrier for electrons from the valence edge of In₀.₅Ga₀.₅As into amorphous Al₂O₃, as a mean over its interfaces, is 0.08 eV (2%) under the median of 2 laboratories' measurements. A 4×4 k-mesh moved r²SCAN's formation energies of seven defects by up to 0.03 eV (about 1%) in a stack on Si that is 12 Å wide, and a Si vacancy's by 0.18 eV (about 5%) in one of 11 Å. The search for forms had one round unless the method says two, and it can miss a lower one, above all in a glass. After one round, a harder search put some charge over 0.1 eV lower in r²SCAN in 18 of 70 random defects, by 0.55 eV on average (19% of those formation energies) and up to 1.3. After two, a third round did so in 8 of 50 others, by 0.47 eV on average (23% of those formation energies) and up to 1.0. A state with fewer than two unpaired electrons had our DFT code's light search for lower electronic states, and its standard one lowered none of 180 such states. In 139 defects, VASP's r²SCAN levels on the same structures differed by 0.02 eV on average (0.8% of the first layer's HSE06 gap). In 73 cases drawn at random, a wider search from another seed found a passivated form over 0.1 eV lower in r²SCAN for 21, by up to 3.44 eV (74% of its binding energy). In 69 cases, VASP's r²SCAN binding energy on the same structures differed by 0.03 eV on average (0.5%).", "notes": ["The lone interstitial: In HSE06's charge +1 it brings the new bonds As57–F263 and Ga66–F263. In HSE06's charge −1 it brings the new bond Ga66–F263.", "At a level outside the gap of In₀.₅Ga₀.₅As, one of the two charges would in time give its carrier to those bands. It stays at the defect here, since this thin cell's gap is wider or its own atoms hold it.", "Bare: In HSE06's charge −3 a neighbouring In has moved into the vacant site and left its own, which makes another defect. So a level between such a charge and another joins two different defects.", "Bare: In a separate study of the same states, a cell of twice the area moved HSE06's level +1/−1 by +0.12 eV (23% of the gap), 0/−1 by +0.15 eV (30% of the gap) and −1/−2 by -0.13 eV (25% of the gap). So the levels aren't converged to better than that."], "conventions": "Edges, levels and orbitals count from each functional's own valence edge of In₀.₅Ga₀.₅As, where that layer comes nearest to the bare defect, though a lone interstitial inside that layer counts from the edge at its own place. A built-in field makes that edge vary with depth, which moves any energy that changes the charge. A binding energy is what it takes to remove the passivant, and a reaction energy is negative where passivation gives energy off. An energy at an edge or at mid-gap has the Fermi level there in In₀.₅Ga₀.₅As, and each defect in its lowest held charge. Atoms keep their numbers in the clean stack, added ones follow those, and z runs across the layers. Each near atom is at its periodic image nearest the defect, so a bond may cross the cell's edge. An IAO charge is an atom's charge in our DFT code's intrinsic atomic orbitals.", "band_edges_eV": {"HSE06": {"In₀.₅Ga₀.₅As": {"valence": 0.0, "conduction": 0.52}, "amorphous Al₂O₃": {"valence": -2.41, "conduction": 3.03}}, "HISS": {"In₀.₅Ga₀.₅As": {"valence": 0.0, "conduction": 0.84}, "amorphous Al₂O₃": {"valence": -2.92, "conduction": 3.59}}, "TASK": {"In₀.₅Ga₀.₅As": {"valence": 0.0, "conduction": 0.83}, "amorphous Al₂O₃": {"valence": -1.95, "conduction": 4.17}}, "r²SCAN": {"In₀.₅Ga₀.₅As": {"valence": 0.0, "conduction": 0.19}, "amorphous Al₂O₃": {"valence": -1.79, "conduction": 2.59}}, "G₀W₀ from HSE06, in the bulk crystal, on HSE06's scale, with no like correction to the defect's levels": {"known_error": "G₀W₀'s edges aren't shown to be better than the hybrids'. It has no vertex terms or vibrations, its gap of Si is 1.41 eV, or 26% over the 1.12 measured at room temperature, and a start from r²SCAN made seven crystals' gaps 6 to 15% narrower.", "In₀.₅Ga₀.₅As": {"valence": -0.53, "conduction": 0.14}}}, "binding_energy_eV": {"against a free F atom": {"with both in charge +1": {"HSE06": 4.2, "HISS": 4.3, "r²SCAN": 4.47}, "with both in charge 0": {"HSE06": 4.99, "HISS": 5.08, "r²SCAN": 5.19}, "at the valence edge": {"HSE06": 4.79, "HISS": 5.12, "r²SCAN": 4.8}, "at mid-gap": {"HSE06": 4.53, "HISS": 4.7, "r²SCAN": 4.8}, "at the conduction edge": {"HSE06": 4.75, "HISS": 4.95, "r²SCAN": 4.89}}, "against interstitial F, as found at one place 6.6 Å into the In₀.₅Ga₀.₅As": {"at the valence edge, where HSE06 gives that the charge +1": {"HSE06": 2.17, "r²SCAN": 1.75}, "at mid-gap, where HSE06 gives that the charge −1": {"HSE06": 1.8, "r²SCAN": 1.66}, "at the conduction edge, where HSE06 gives that the charge −1": {"HSE06": 1.77, "r²SCAN": 1.66}}}, "reaction_energy_at_mid-gap_eV": {"exchanging atoms with F₂ molecules": {"HSE06": -3.75, "HISS": -4.05, "r²SCAN": -3.94}, "from HF, giving off 1/2 H₂": {"HSE06": -0.84, "HISS": -1.01, "r²SCAN": -1.13}}, "effect on the gap of In₀.₅Ga₀.₅As": {"bare, it has the charge +1 across the gap, as a fixed charge or an ionised donor; with the passivant, it has a deep level in the gap": ["HSE06", "HISS", "r²SCAN"], "bare, it has a deep level in the gap; with the passivant, it has a deep level in the gap": ["TASK"]}, "lowest_held_charges_as_the_Fermi_level_rises_through_that_gap": {"bare": {"HSE06": ["+1"], "HISS": ["+1"], "TASK": ["+1", "0", "−1"], "r²SCAN": ["+1"]}, "passivated": {"HSE06": ["+2", "0"], "HISS": ["+2", "0"], "TASK": ["+2", "0"], "r²SCAN": ["+2", "0"]}}, "charge_transition_levels_eV": {"bare": {"+1/0, which are never the lowest together in HSE06": {"HSE06": 0.76, "HISS": 0.97, "TASK": 0.62, "r²SCAN": 0.49}, "−1/−3": {"HSE06": 1.07, "HISS": 1.27, "TASK": 0.98}, "−2/−3, which are never the lowest together in HSE06": {"HSE06": 0.98, "HISS": 1.14, "TASK": 0.9, "r²SCAN": 0.79}}, "passivated": {"+2/+1, which are never the lowest together in HSE06": {"HSE06": 0.59, "HISS": 0.81, "TASK": 0.51, "r²SCAN": 0.33}, "+2/0": {"HSE06": 0.28, "HISS": 0.5, "TASK": 0.13, "r²SCAN": 0.05}, "+1/0, which are never the lowest together in HSE06": {"HSE06": -0.03, "HISS": 0.19, "TASK": -0.25, "r²SCAN": -0.23}}}, "agreement_of_the_functionals": {"spread_of_the_binding_energy_at_mid-gap": "0.27 eV, or 6% of HSE06's binding energy", "all_give_the_reaction_with_the_elements_one_sign": true}, "bare_at_mid-gap_in_HSE06": [{"charge": "+1", "net_spin_moment_mu_B": 0, "atoms": [{"atom": "Ga66", "bonds_angstrom": {"As73": 2.399, "As58": 2.417, "As74": 2.417}, "bond_angles_degrees": [116.0, 118.3, 118.4], "iao_charge": 0.2, "iao_charge_in_the_clean_stack": 0.1}, {"atom": "Ga52", "bonds_angstrom": {"As42": 2.403, "As43": 2.409, "As60": 2.414}, "bond_angles_degrees": [117.8, 118.0, 119.6], "iao_charge": 0.23, "iao_charge_in_the_clean_stack": 0.1}, {"atom": "In67", "bonds_angstrom": {"As78": 2.671, "As64": 2.684, "As75": 2.744, "In49": 3.066}, "bond_angles_degrees": [98.6, 99.3, 99.9, 100.3, 101.4, 149.2], "iao_charge": 0.12, "iao_charge_in_the_clean_stack": 0.24}, {"atom": "In49", "bonds_angstrom": {"As62": 2.673, "As46": 2.683, "As41": 2.74, "In67": 3.066}, "bond_angles_degrees": [98.9, 99.4, 100.0, 100.8, 101.3, 148.3], "iao_charge": 0.13, "iao_charge_in_the_clean_stack": 0.24}], "distances_across_the_defect_angstrom": {"In67–In49": 3.07, "Ga66–In49": 4.22, "Ga66–In67": 4.23, "Ga52–In49": 4.33, "Ga52–In67": 4.36, "Ga66–Ga52": 5.02}, "new_bonds_angstrom": {"In49–In67": 3.07}, "largest_move_of_a_host_atom_angstrom": {"within 5 Å": 0.57, "beyond": 0.2}, "localised_orbitals": [{"eV": 1.12, "spin": "both", "filling": 0.0, "share_on_the_near_atoms": 0.46, "largest_shares": {"Ga52": 0.1, "In49": 0.08, "In67": 0.07, "Ga66": 0.04}}, {"eV": 1.32, "spin": "both", "filling": 0.0, "share_on_the_near_atoms": 0.39, "largest_shares": {"Ga52": 0.1, "In49": 0.07, "In67": 0.05, "Ga88": 0.03}}, {"eV": 1.61, "spin": "both", "filling": 0.0, "share_on_the_near_atoms": 0.45, "largest_shares": {"Ga66": 0.15, "In67": 0.04, "In49": 0.04, "As58": 0.04}}], "included_correction_for_periodic_images_eV": 0.06}], "passivated_in_HSE06": [{"charge": "+2", "net_spin_moment_mu_B": 0, "atoms": [{"atom": "F263", "bonds_angstrom": {"In67": 2.206, "In49": 2.208}, "bond_angles_degrees": [135.2], "iao_charge": -0.55}], "new_bonds_angstrom": {"In49–F263": 2.21, "In67–F263": 2.21}, "largest_move_of_a_host_atom_angstrom": {"within 5 Å": 0.57, "beyond": 0.12}, "included_correction_for_periodic_images_eV": 0.22, "near_atoms_angstrom": {"F263": [-2.02, -0.01, 0.03], "Ga66": [0.5, -1.8, 1.78], "Ga52": [0.52, 1.78, -1.81], "As60": [1.63, 2.9, 0.02], "As42": [1.61, -0.03, -2.95], "As74": [1.63, -0.01, 2.94], "As58": [1.63, -2.96, -0.02], "In49": [-2.87, -1.44, -1.43], "In67": [-2.86, 1.41, 1.49], "In53": [3.23, -1.45, -1.45], "In71": [3.27, 1.44, 1.49], "As41": [-1.13, -2.82, -2.85], "As75": [-1.16, 2.85, 2.89], "As73": [-1.22, -2.93, 2.99], "As43": [-1.19, 2.98, -3.0], "Ga68": [0.16, 4.35, 1.4], "Ga84": [0.21, 1.41, 4.4]}}, {"charge": "+1", "net_spin_moment_mu_B": 1, "atoms": [{"atom": "F263", "bonds_angstrom": {"Ga52": 1.902}, "iao_charge": -0.52}, {"atom": "In67", "bonds_angstrom": {"As78": 2.629, "As64": 2.643, "As75": 2.672}, "bond_angles_degrees": [105.9, 106.5, 107.7], "iao_charge": 0.24, "iao_charge_in_the_clean_stack": 0.24}], "new_bonds_angstrom": {"Ga52–F263": 1.9}, "largest_move_of_a_host_atom_angstrom": {"within 5 Å": 0.48, "beyond": 0.11}, "hirshfeld_spins": {"In67": 0.29, "In49": 0.13, "As78": 0.07, "Ga66": 0.05}, "hyperfine_couplings_MHz": [{"atom": "In67", "isotope": "In-115", "isotropic": 1873.1, "principal_values": [1780.4, 1786.6, 2052.3]}, {"atom": "F263", "isotope": "F-19", "isotropic": 676.1, "principal_values": [624.8, 633.6, 769.9]}, {"atom": "In49", "isotope": "In-115", "isotropic": 357.4, "principal_values": [318.7, 324.1, 429.4]}, {"atom": "As78", "isotope": "As-75", "isotropic": 91.2, "principal_values": [68.5, 72.4, 132.8]}], "localised_orbitals": [{"eV": -0.08, "spin": "up", "filling": 1.0, "share_on_the_near_atoms": 0.6, "largest_shares": {"In67": 0.24, "In49": 0.09, "F263": 0.09, "As78": 0.07}}, {"eV": 0.67, "spin": "down", "filling": 0.0, "share_on_the_near_atoms": 0.58, "largest_shares": {"In67": 0.19, "In49": 0.1, "F263": 0.08, "Ga66": 0.07}}], "included_correction_for_periodic_images_eV": 0.06}, {"charge": "0", "net_spin_moment_mu_B": 0, "atoms": [{"atom": "F263", "bonds_angstrom": {"Ga52": 2.058, "Ga66": 2.064}, "bond_angles_degrees": [154.2], "iao_charge": -0.51}], "new_bonds_angstrom": {"In49–In67": 3.01, "Ga52–F263": 2.06, "Ga66–F263": 2.06}, "largest_move_of_a_host_atom_angstrom": {"within 5 Å": 0.6, "beyond": 0.2}, "included_correction_for_periodic_images_eV": 0.0}], "higher_forms_with_the_passivant": {"charge +2": {"HSE06": [{"eV_higher": 0.08, "net_spin_moment_mu_B": 0, "new_bonds_angstrom": {"Ga66–F263": 1.94}}], "r²SCAN": [{"eV_higher": 0.11, "net_spin_moment_mu_B": 0, "new_bonds_angstrom": {"In49–F263": 2.38, "Ga66–F263": 1.96}}]}, "charge +1": {"HSE06": [{"eV_higher": 0.09, "net_spin_moment_mu_B": 1, "new_bonds_angstrom": {"In49–F263": 2.18, "In67–F263": 2.19}}], "r²SCAN": [{"eV_higher": 0.08, "net_spin_moment_mu_B": 1, "new_bonds_angstrom": {"In49–F263": 2.18, "In67–F263": 2.19}}]}, "charge 0": {"r²SCAN": [{"eV_higher": 0.14, "net_spin_moment_mu_B": 0, "new_bonds_angstrom": {"In49–Ga66": 2.97, "Ga52–F263": 1.93, "In67–F263": 2.39}}, {"eV_higher": 0.25, "net_spin_moment_mu_B": 0, "new_bonds_angstrom": {"In49–F263": 2.35, "Ga52–In67": 2.96, "Ga66–F263": 1.95}}, {"eV_higher": 0.32, "net_spin_moment_mu_B": 0, "new_bonds_angstrom": {"In49–Ga52": 2.95, "Ga66–F263": 1.94, "In67–F263": 2.37}}, {"eV_higher": 0.54, "net_spin_moment_mu_B": 0, "new_bonds_angstrom": {"In49–F263": 2.18, "Ga52–Ga66": 2.86, "In67–F263": 2.18}}]}}, "run_times": ["r²SCAN relaxation in our DFT code, 81 runs (261 to 263 atoms): 157 to 2,085 s each on 16 vCPUs (AMD EPYC, AMD EPYC 9755, AMD EPYC 9R45, Intel Xeon, Intel Xeon 6975P-C).", "search of the defect's forms with the learned potential PET-MAD, 6 runs (261 to 263 atoms): 197 to 327 s each on 16 vCPUs (AMD EPYC, Intel Xeon).", "r²SCAN single point with a search for lower states in our DFT code, 10 runs (261 to 263 atoms): 114 to 438 s each on 32 vCPUs (AMD EPYC, AMD EPYC 9755, Intel Xeon).", "r²SCAN rough single points on the proposed forms in our DFT code, 11 runs (261 to 263 atoms): 116 to 501 s each on 16 vCPUs (AMD EPYC, AMD EPYC 9755, Intel Xeon, Intel Xeon 6975P-C).", "relaxations with a learned potential, and not DFT, 23 runs (261 to 263 atoms): 5 to 15 s each on one shared H100.", "HSE06 relaxation in our DFT code, 14 runs (261 to 263 atoms): 267 to 1,029 s each on 32 vCPUs (AMD EPYC, AMD EPYC 9755, Intel Xeon).", "HSE06 single point with a search for lower states in our DFT code (262 atoms): 55 s on one H200.", "HSE06 single point with a search for lower states in our DFT code, 9 runs (261 to 263 atoms): 55 to 67 s each on one H100.", "HISS single point with a search for lower states in our DFT code, 9 runs (261 to 262 atoms): 69 to 74 s each on one H100.", "TASK single point with a search for lower states in our DFT code, 8 runs (261 to 262 atoms): 15 to 22 s each on one H100.", "TASK single point with a search for lower states in our DFT code (262 atoms): 143 s on 32 vCPUs (AMD EPYC).", "r²SCAN relaxation in our DFT code, 19 runs (262 atoms): 14 to 31 s each on one H100.", "r²SCAN single point with a search for lower states in our DFT code, 3 runs (262 atoms): 16 to 19 s each on one H100.", "HSE06 relaxation in our DFT code, 7 runs (262 to 263 atoms): 20 to 82 s each on one H100.", "HSE06 single point with a search for lower states in our DFT code, 2 runs (263 atoms): 1,839 to 1,918 s each on 60 vCPUs (Intel Xeon)."]}